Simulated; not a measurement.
{"formula": "CaLa2PdO6", "space_group": "P2_1/c", "property": "Seebeck coefficient against doping and temperature", "of": {"carriers": "electrons"}, "method": {"name": "Boltzmann equation at a constant relaxation time, on r²SCAN's bands with spin–orbit coupling", "program": "The DFT code and BoltzTraP2 26.3.1", "known_error": "In our only tests with gaps over 1 eV in r²SCAN, on three oxides and TiCoSb, whose gaps reach 2.2 eV, it fell short of all 14 measured coefficients, typically by a third. Our checks add no k-points between the lines that a note describes, so a value can occasionally be off by several times what they show, above all where many bands cross near an edge, as in a supercell."}, "notes": ["Each mass is that of one parabolic band with as many electrons and the same conductivity or Seebeck coefficient.", "The values without an axis are for grains of all orientations side by side. In so low a symmetry the axes are the conductivity's principal ones, which are found anew at each doping and temperature.", "While one sign of carrier conducts, the coefficient depends on how the relaxation time changes with energy, and not on its length. The second set of values has scattering in proportion to the density of states, which in doped crystals missed measurements by more, nearly always falling short, and sometimes had the wrong sign.", "Doping only moves the Fermi level in the static crystal's bands, which is crude at 10²¹ per cm³. Phonon drag and polarons are left out, and whether the crystal can be so doped or so heated isn't calculated.", "The remaining notes are on the crystal's structure and ground state.", "In our tests on compounds of Rh, Ir, Pd, Pt or Au with oxygen or a halogen, the gap in r²SCAN was typically 30 to 50% narrower than HSE06's, which may itself be too wide."], "caution": "Some of these results are doubtful; see the notes after them.", "values": {"net_doping_per_cm3": [1e+18, 1e+19, 1e+20, 1e+21], "seebeck_coefficient_microvolt_per_K": {"300 K": [-716, -518, -323, -148], "600 K": [-802, -604, -406, -212], "900 K": [-838, -639, -441, -244]}, "seebeck_coefficient_with_scattering_by_density_of_states_microvolt_per_K": {"300 K": [-625, -427, -237, -87], "600 K": [-738, -539, -343, -158], "900 K": [-792, -594, -396, -203]}, "seebeck_coefficient_by_axis_microvolt_per_K": {"best conducting": {"300 K": [-714, -516, -321, -145], "600 K": [-798, -599, -402, -208], "900 K": [-834, -636, -437, -240]}, "second": {"300 K": [-719, -521, -326, -151], "600 K": [-807, -608, -410, -217], "900 K": [-842, -644, -445, -248]}, "third": {"300 K": [-716, -518, -324, -148], "600 K": [-804, -606, -408, -215], "900 K": [-838, -640, -442, -244]}}, "conductivity_over_relaxation_time_1e18_per_ohm_m_s": {"300 K": [0.011, 0.11, 1.1, 9.9], "600 K": [0.0082, 0.082, 0.81, 7.6], "900 K": [0.0063, 0.063, 0.63, 6.0]}, "conductivity_over_relaxation_time_by_axis_1e18_per_ohm_m_s": {"best conducting": {"300 K": [0.014, 0.14, 1.4, 12], "600 K": [0.01, 0.1, 1.0, 9.4], "900 K": [0.0077, 0.077, 0.77, 7.2]}, "second": {"300 K": [0.0096, 0.096, 0.95, 8.8], "600 K": [0.0074, 0.074, 0.74, 7.0], "900 K": [0.0059, 0.059, 0.58, 5.6]}, "third": {"300 K": [0.0093, 0.093, 0.91, 8.3], "600 K": [0.007, 0.07, 0.69, 6.5], "900 K": [0.0054, 0.054, 0.54, 5.1]}}, "fermi_level_above_the_conduction_band_bottom_eV": {"300 K": [-0.14, -0.08, -0.02, 0.06], "600 K": [-0.36, -0.24, -0.12, 0.01], "900 K": [-0.59, -0.42, -0.23, -0.05]}, "conductivity_mass_in_electron_masses": {"300 K": [2.6, 2.6, 2.6, 2.9], "600 K": [3.4, 3.4, 3.5, 3.7], "900 K": [4.4, 4.4, 4.5, 4.7]}, "seebeck_mass_in_electron_masses": {"300 K": [5.6, 5.6, 5.7, 6.0], "600 K": [5.5, 5.5, 5.5, 5.3], "900 K": [4.8, 4.8, 4.8, 4.6]}, "highest_power_factor_over_relaxation_time_1e10_W_per_m_K2_s": {"300 K": 22, "600 K": 34, "900 K": 35}, "doping_at_that_power_factor_per_cm3": {"300 K": 9e+20, "600 K": 1e+21, "900 K": 1e+21}, "seebeck_coefficient_at_that_power_factor_microvolt_per_K": {"300 K": -153, "600 K": -212, "900 K": -244}, "gap_of_these_bands_eV": 2.25}, "structure": {"cell": {"a": 5.681, "b": 5.91, "c": 9.891, "beta": 124.59}, "sites": [["Ca", "2a", 0, 0, 0], ["La", "4e", 0.2649, 0.0558, 0.749], ["Pd", "2d", 0.5, 0, 0.5], ["O", "4e", 0.1606, 0.0402, 0.267], ["O", "4e", 0.266, 0.6868, 0.0523], ["O", "4e", 0.379, 0.2171, 0.06]], "relaxed_in": "r²SCAN", "starting_structure": "a calculated one from the Alexandria database"}, "ground_state": {"method": "r²SCAN", "program": "dft", "energy_above_hull_meV_per_atom": 0, "magnetic_order": "none"}, "notes_on_the_results": {"notes": ["The bands have a gap of 2.25 eV, against a gap of 2.28 eV without spin–orbit coupling. r²SCAN puts empty f bands too low and filled ones too high, so these results would be unreliable if the narrow f bands of La lay near a band edge, which this calculation doesn't tell.", "Within 0.3 eV of their bottom, the conduction bands have minima at the zone-boundary point k = (0.5, 0.5, −0.5) (one valley, shared by 2 bands), at Γ (one valley, 0.05 eV higher), at Γ (one valley, 0.09 eV higher), at the zone-boundary point k = (0, 0, 0.5) (one valley, 0.14 eV higher) and further off at other points. Here k is in the reciprocal axes of the conventional cell. Valleys with a barrier of under 15 meV between them count as one. Where two bands cross, the interpolation can make the crossing look like a valley.", "The sums count the calculated bands' states within 1.2 eV of the band edges, with BoltzTraP2's limit on the Fermi function's argument (fd._FD_XMAX) set to 60. For the second set, our script finds the mean squared velocity at each energy in bins of 0.005 meV, on up to eight randomly shifted k-meshes.", "BoltzTraP2 interpolated the bands from 624 k-points that symmetry leaves distinct, and misses further points near the edges by about 1 meV. The crystal's lattice planes lie up to 8.1 Å apart, so each k-point near a band edge was put on a line of 12 across the zone, at right angles to those planes. As a check, the sums were repeated with lines of half as many, and with a Fourier series that is smoother from one line to the next, each time with other random shifts. That changes the given tables of Seebeck coefficients and conductivities by 2% or less, with a coefficient's size taken as at least 86 μV/K and at most 500.", "The highest power factor is sought among the dopings of 10¹⁷ to 10²¹ per cm³ that give the coefficient the carriers' own sign, and leave the Fermi level within 0.5 eV of the gap. At 600 and 900 K it is still rising at one of those limits."]}, "run_times": {"this_property": ["r²SCAN+SOC single point with band energies, 2 runs (20 atoms, 36 k-points): 52 s (bands at 48 k-points) and 1.8 min (bands at 193 k-points) on 16 vCPUs.", "r²SCAN+SOC single point with band energies, 2 runs (20 atoms, 36 k-points): 89 s (bands at 211 k-points) and 2.2 min (bands at 210 k-points) on 16 vCPUs (Intel Xeon).", "BoltzTraP2, band interpolation and Boltzmann transport, 3 runs (20 atoms, 18 bands): from 16 s (318 irreducible k-points) to 22 s (624 irreducible k-points) on 4 vCPUs (Intel Xeon), summing to 54 s.", "BoltzTraP2, band interpolation and search for valleys (20 atoms, 18 bands, 209 irreducible k-points): 3 s on 4 vCPUs (Intel Xeon).", "Together these used 1.7 vCPU-hours."]}}